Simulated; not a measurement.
{"formula": "CaIrB", "space_group": "Cmce", "property": "relaxed structure and formation energy", "method": {"name": "r²SCAN", "program": "our DFT code", "known_error": "On alloys and other crystals with few anions or none in our tests, it missed measured formation enthalpies by 0.05 eV per atom and volumes by 1.5% on average. Its competing phases and elements may have used any of our builds. Put on one zero, their energies agreed within 0.13 meV per atom in nine of ten, but about one magnetic run in fifty ended in another state."}, "notes": ["A learned potential took the relaxation's first steps, and DFT finished it. No distortion of lower symmetry was looked for, except any that an order of spins or orbitals brings, so the crystal may be unstable against one.", "The values with spin–orbit coupling rest on a further run, with no atom moved. All the others leave it out. In our tests on six compounds, our DFT code and VASP differed by 0.01 eV per atom on average in the coupling's effect on the formation energy.", "The hull is built from a list of measured and predicted phases of these elements, in the same method. Most of those were relaxed by a learned potential and then loosely by DFT, which in a few left the potential's cell as it was.", "In our tests the cohesive energies of 22 transition metals missed by 0.4 eV per atom on average, and a compound carries its elements' errors in proportion.", "The states at the Fermi level are averaged over about 0.1 eV.", "The formation energy is relative to fcc Ca, fcc Ir and α-rhombohedral B.", "Our list of phases has no other structure of this formula, so none was compared."], "structure": {"cell": {"a": 8.862, "b": 7.091, "c": 6.86}, "sites": [["Ca", "8d", 0.1904, 0, 0], ["Ir", "8f", 0, 0.1428, 0.3656], ["B", "8f", 0, 0.1463, 0.666]], "relaxed_in": "r²SCAN", "before_relaxation": {"source": "a calculated one from the Alexandria database", "space_group": "Cmce", "cell": {"a": 8.882, "b": 6.925, "c": 7.138}, "sites": [["Ca", "8d", 0.1899, 0, 0], ["Ir", "8f", 0, 0.1357, 0.3582], ["B", "8f", 0, 0.1643, 0.648]]}}, "values": {"formation_energy_eV_per_atom": -0.637, "energy_above_hull_meV_per_atom": 16, "cohesive_energy_eV_per_atom": 5.77, "band_gap_eV": 0.0, "states_at_fermi_level_per_eV_per_atom": 0.29, "unenhanced_sommerfeld_coefficient_mJ_per_K2_per_mol_of_atoms": 0.68, "density_g_per_cm3": 7.49, "volume_Å3_per_atom": 17.96, "magnetic_order": "none", "formation_energy_with_spin_orbit_eV_per_atom": -0.625, "band_gap_with_spin_orbit_eV": 0.0, "states_at_fermi_level_with_spin_orbit_per_eV_per_atom": 0.3, "dimensions_of_bonding": 3, "is_polar": false, "nearest_neighbours_Å": {"Ir–B": 2.03, "Ca–B": 3.03}, "neighbours": {"Ca": "6 B (2 at 3.03, 2 at 3.15 and 2 at 3.23 Å), 6 Ir (2 at 3.07, 2 at 3.18 and 2 at 3.19 Å) and 5 Ca (1 at 3.38, 2 at 3.59 and 2 at 3.70 Å)", "Ir": "3 B (1 at 2.03 and 2 at 2.06 Å), 1 Ir at 2.74 Å and 6 Ca (2 at 3.07, 2 at 3.18 and 2 at 3.19 Å) [distorted IrB₃ trigonal plane]", "B": "3 Ir (1 at 2.03 and 2 at 2.06 Å) and 6 Ca (2 at 3.03, 2 at 3.15 and 2 at 3.23 Å)"}, "lowest_mixture_of_other_formulas": [{"formula": "CaIr2B2", "space_group": "Fddd", "share_of_atoms": 0.556, "formation_energy_eV_per_atom": -0.779, "structure_is_from": "the Materials Project"}, {"formula": "Ca2IrB", "space_group": "P-3m1", "share_of_atoms": 0.444, "formation_energy_eV_per_atom": -0.495, "structure_is_from": "our own calculations"}], "energy_above_that_mixture_meV_per_atom": 16}, "notes_on_the_results": {"notes": ["No lower state came from starting with parallel spins.", "It has no gap, as the valence and conduction bands overlap, by at least 0.58 eV.", "With spin–orbit coupling it has no gap, as the valence and conduction bands overlap by at least 0.48 eV. Without it there is none, as they overlap by at least 0.58 eV. The two overlaps come from different k-points, so a change in them needn't all be the coupling's."]}, "run_times": {"relaxation_and_ground_state": ["The learned potential PET-MAD, first guess at the structure, which DFT may not use (12 atoms): 9 s on 4 vCPUs (Intel Xeon).", "Our DFT code, r²SCAN single point, 5 runs (12 atoms): from 8 s (48 k-points, spin-polarised) to 23 s (392 k-points) on 4 vCPUs (AMD EPYC), summing to 77 s.", "Our DFT code, r²SCAN relaxation (12 atoms, 192 k-points, 7 steps): 17 s on 16 vCPUs (AMD EPYC).", "Our DFT code, r²SCAN single point with band energies, 2 runs (12 atoms, 192 k-points): 18 s (bands at 188 k-points) and 20 s (bands at 601 k-points) on 16 vCPUs (AMD EPYC).", "Our DFT code, r²SCAN single point with band energies, 2 runs (12 atoms, 192 k-points): 20 s (bands at 47 k-points) and 21 s (bands at 40 k-points) on 4 vCPUs (AMD EPYC).", "Our DFT code, r²SCAN single point with density of states (12 atoms, 108 k-points, 864-point k-mesh for the density of states): 11 s on 16 vCPUs (AMD EPYC).", "Our DFT code, r²SCAN+SOC single point with density of states (12 atoms, 108 k-points, 864-point k-mesh for the density of states): 29 s on 16 vCPUs (AMD EPYC).", "Our DFT code, r²SCAN+SOC single point with band energies (12 atoms, 108 k-points, bands at 14 k-points): 12 s on 16 vCPUs (AMD EPYC).", "Together these used 37 vCPU-minutes."]}}